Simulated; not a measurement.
{"formula": "ScRh6As4", "space_group": "P-6m2", "property": "plasma frequency and Fermi velocity", "method": {"name": "r²SCAN", "program": "The DFT code and BoltzTraP2 26.3.1", "known_error": "In our tests on 28 metals, its plasma frequencies missed the measured ones by 13% in the median and were mostly too high, most of all in the magnets Fe and FeSn, at 1.7 and 2.6 times the measured."}, "notes": ["BoltzTraP2 interpolated the bands from 273 irreducible k-points. The sums over the Fermi surface are at 300 K, without spin–orbit coupling. The plasma frequency is Drude's, unscreened. All electrons are taken to have one mean free path λ, which isn't calculated. Correlations that make electrons heavier are left out."], "structure": {"cell": {"a": 7.211, "c": 3.718}, "sites": [["Sc", "1a", 0, 0, 0], ["Rh", "3j", 0.5335, 0.4665, 0], ["Rh", "3k", 0.1936, 0.8064, 0.5], ["As", "1c", "1/3", "2/3", 0], ["As", "3k", 0.8129, 0.1871, 0.5]], "relaxed_in": "r²SCAN", "starting_structure": "a calculated one, made by putting other elements into a structure from the Materials Project or the Crystallography Open Database and relaxing it with the learned potential PET-OMat"}, "values": {"plasma_frequency_eV": 2.53, "rms_fermi_velocity_1e5_m_per_s": 2.72, "resistivity_times_mean_free_path_1e-16_ohm_m2": 22.3, "lowest_plasma_frequency_eV": 2.46, "highest_plasma_frequency_eV": 2.66, "resistivity_times_mean_free_path_along_best_axis_1e-16_ohm_m2": 21.3, "resistivity_times_mean_free_path_along_worst_axis_1e-16_ohm_m2": 22.8}, "ground_state": {"method": "r²SCAN", "program": "dft", "energy_above_hull_meV_per_atom": 28, "magnetic_order": "none"}, "notes_on_the_results": {"notes": ["The plasma frequency is 2.46 eV in the ab plane and 2.66 along c, with a root mean square of 2.53. On their own k-mesh, these sums have 0.50 states per eV and atom at the Fermi level.", "The resistivity times λ is 22.8 × 10⁻¹⁶ Ω m² in the ab plane and 21.3 along c, with a harmonic mean of 22.3."]}, "run_times": {"this_property": ["r²SCAN single point with band energies (11 atoms, 396 k-points, bands at 56 k-points): 27 s on 4 vCPUs (AMD EPYC).", "r²SCAN single point with band energies, 4 runs (11 atoms, 396 k-points): from 14 s (bands at 120 k-points) to 28 s (bands at 320 k-points) on 16 vCPUs (AMD EPYC), summing to 81 s.", "BoltzTraP2, band interpolation and Boltzmann transport, 3 runs (11 atoms): from 3 s (4 bands, 56 irreducible k-points) to 3 s (4 bands, 273 irreducible k-points) on 4 vCPUs (Intel Xeon), summing to 9 s.", "Together these used 24 vCPU-minutes."]}}